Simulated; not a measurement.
{"material": "Mg₅Ga₂ on 4H-SiC(0001)", "family": "contacts to silicon carbide", "design": {"semiconductor": "4H-SiC", "face": "(0001)", "contact": "Mg5Ga2"}, "name": "Mg₅Ga₂ on 4H-SiC(0001)", "semiconductor": "4H-SiC", "semiconductor_face": "(0001)", "contact": "Mg5Ga2", "contact_structure": "relaxed from COD 1522852", "contact_space_group": "Ibam", "spin": "none, so any magnetic order is left out", "terminating_element": null, "segregated_element": null, "method": "Periodic cells of alternating semiconductor and contact, each with two interfaces and its own orientation of the contact, which takes the strain. The learned potential PET-MAD chose each cell's endings and arrangement. Our DFT code then relaxed all but the semiconductor's middle in r²SCAN (PAW, 480 eV). A barrier joins r²SCAN's Fermi level to the bulk's HSE06 band edges through the electrostatic potential in that middle, with spin–orbit coupling in the valence edge. It is the named face's, and the interface energy is the mean of that face's and the opposite one's. The interface energy is against the bulk semiconductor and the strained contact, whose strain energy is the learned potential's, at the chemical potentials given, which are in the middle of any range that is left free, and against the pure element for any added atoms. That with no reservoir has each cell at the potentials that favour it least, of those that the two crystals allow. A relaxation has settled once its forces are under 0.12 eV/Å and the next step promises under 0.03 eV, or once they are under 0.35 eV/Å and two steps have gained under 0.03 eV.", "check_against_measurements": {"summary": "This method failed its comparison with measurements on such contacts. Against 8 published barriers of cleanly laid or reacted contacts on bare 6H-SiC, it was 0.39 eV off (root mean square), and 0.18 eV too high on average. Seven more, on oxygen-covered 3C-SiC, were 0.71 eV too low. Over all 15, the difference between two contacts was 0.51 eV off, which is worse than the 0.41 eV of predicting none, and had the right sign in only 12 of 23 pairs that differ by 0.2 eV or more. Most compounds, and interface energies, are unchecked. The calculated gaps are 0.11 to 0.14 eV under the measured ones in Hara's thesis (Kyoto University). So these values are this method's, and aren't known to be a real contact's.", "properties": {}}, "notes": ["with one cell, the barrier is that of the arrangement found, and another search could give a different one", "on this polar face the barrier is rough, as the potential's slope in the semiconductor's middle is followed in a straight line to the face", "every interface is clean and at 0 K; the search lets the outer 3 to 4 Å of each crystal mix, which for a reactive metal can take up most or all of the contact, as that may be only 11 Å thick", "the search is short and can miss the lowest arrangement, and the barriers have no image lowering or band bending", "the k-mesh is shifted to leave out the zone's centre, so states at a band's very edge aren't sampled; a negative barrier means that the Fermi level lies in the band, and its size is rough", "VASP supplied the band edges' small steps from the k-mesh to the true extrema, and the spin–orbit shift", "the search could add or remove outer atoms, so the element that meets the contact needn't be the one that usually ends this face"], "electron_barrier_eV": 1.13, "hole_barrier_eV": 2.0, "hse06_band_gap_eV": 3.14, "interface_energy_J_per_m2": 1.33, "interface_energy_with_no_reservoir_J_per_m2": 1.37, "values_are": "means over the cells", "cells_without_a_result": 0, "barrier_standard_error_eV": 0.27, "barrier_standard_error_is": "from the 0.27 eV by which such a contact's cells usually scatter", "chemical_potentials_against_the_elements_eV": {"Si": -0.36, "C": -0.36, "Mg": -0.1, "Ga": -0.25}, "cells": [{"contact_face": "(121)", "contact_strains_percent": [4.9, -6.0], "area_angstrom2": 73.7, "formula": "C81Ga13Mg36Si81", "electron_barrier_eV": 1.13, "hole_barrier_eV": 2.0, "interface_energy_J_per_m2": 1.33, "rough_electron_barrier_at_the_opposite_face_eV": 1.25, "k_mesh": [4, 4, 1], "largest_force_eV_per_angstrom": 0.054, "relaxation_settled": true, "thickest_mixed_layer_angstrom": 0.0, "contact_atoms": 49, "contact_atoms_over_3.6_angstrom_from_the_semiconductors": 33, "structure_from_the_learned_potential": {"lattice_angstrom": [[-1.538, 7.991, 0.0], [-9.227, 0.0, 0.0], [3.005, -0.105, 36.105]], "species": ["Mg", "Mg", "Ga", "Mg", "Ga", "Ga", "Ga", "Ga", "Mg", "Mg", "Mg", "Mg", "Mg", "Mg", "Mg", "Mg", "C", "C", "C", "C", "C", "C", "C", "C", "C", "Si", "Si", "Si", "Si", "Si", "Si", "Si", "Si", "Si", "C", "C", "C", "C", "C", "C", "C", "C", "C", "Si", "Si", "Si", "Si", "Si", "Si", "Si", "Si", "Si", "C", "C", "C", "C", "C", "C", "C", "C", "C", "Si", "Si", "Si", "Si", "Si", "Si", "Si", "Si", "Si", "C", "C", "C", "C", "C", "C", "C", "C", "C", "Si", "Si", "Si", "Si", "Si", "Si", "Si", "Si", "Si", "C", "C", "C", "C", "C", "C", "C", "C", "C", "Si", "Si", "Si", "Si", "Si", "Si", "Si", "Si", "Si", "C", "C", "C", "C", "C", "C", "C", "C", "C", "Si", "Si", "Si", "Si", "Si", "Si", "Si", "Si", "Si", "C", "C", "C", "C", "C", "C", "C", "C", "C", "Si", "Si", "Si", "Si", "Si", "Si", "Si", "Si", "Si", "C", "C", "C", "C", "C", "C", "C", "C", "C", "Si", "Si", "Si", "Si", "Si", "Si", "Si", "Si", "Si", "C", "C", "C", "C", "C", "C", "C", "C", "C", "Si", "Si", "Si", "Si", "Si", "Si", "Si", "Si", "Si", "Mg", "Mg", "Mg", "Mg", "Mg", "Mg", "Mg", "Mg", "Mg", "Ga", "Ga", "Ga", "Ga", "Mg", "Mg", "Mg", "Mg", "Mg", "Mg", "Mg", "Mg", "Mg", "Mg", "Ga", "Ga", "Ga", "Ga", "Mg", "Mg", "Mg", "Mg", "Mg", "Mg"], "cartesian_positions_angstrom": [[-6.626, 7.688, -15.109], [-4.926, 2.836, -14.814], [-9.557, 1.98, -14.61], [-3.53, 6.407, -14.697], [-2.831, 1.194, -14.109], [-1.406, 4.571, -14.139], [-5.977, 5.25, -14.031], [-7.158, 1.238, -13.742], [-7.741, 6.324, -12.102], [-3.047, 3.534, -12.119], [-4.709, 0.904, -12.025], [-9.166, 3.48, -12.04], [-1.519, 6.256, -11.99], [-1.431, 0.849, -11.925], [-6.224, 3.483, -11.984], [-4.648, 6.232, -11.898], [-1.53, 2.653, -10.465], [-9.223, 5.344, -10.466], [-4.624, 2.655, -10.47], [-3.087, 5.315, -10.438], [-4.62, 7.976, -10.409], [-7.655, 7.966, -10.419], [-7.699, 2.717, -10.411], [-1.573, 7.964, -10.415], [-6.151, 5.329, -10.398], [-9.222, 7.135, -9.798], [-6.192, 1.754, -9.802], [-9.194, 1.763, -9.789], [-1.533, 4.432, -9.783], [-3.08, 1.77, -9.776], [-4.622, 4.423, -9.756], [-7.692, 4.465, -9.742], [-6.159, 7.096, -9.718], [-3.081, 7.09, -9.718], [-1.535, 4.436, -7.896], [-9.228, 7.103, -7.893], [-3.076, 1.776, -7.891], [-9.228, 1.772, -7.892], [-6.155, 1.774, -7.898], [-4.612, 4.43, -7.876], [-7.695, 4.451, -7.863], [-3.083, 7.091, -7.853], [-6.147, 7.1, -7.846], [-7.69, 0.885, -7.249], [-1.531, 6.212, -7.244], [-4.617, 0.891, -7.243], [-9.227, 3.547, -7.247], [-1.536, 0.886, -7.245], [-3.072, 3.548, -7.245], [-6.157, 3.547, -7.245], [-7.695, 6.22, -7.23], [-4.617, 6.205, -7.222], [-1.535, 6.212, -5.352], [-1.539, 0.887, -5.353], [-3.074, 3.551, -5.354], [-7.693, 6.218, -5.342], [-7.69, 0.887, -5.355], [-9.229, 3.55, -5.354], [-4.615, 6.211, -5.339], [-4.614, 0.891, -5.351], [-6.153, 3.55, -5.352], [-9.229, 7.104, -4.722], [-9.228, 1.776, -4.726], [-1.537, 4.438, -4.724], [-6.154, 7.104, -4.722], [-6.153, 1.775, -4.724], [-7.691, 4.439, -4.725], [-3.075, 7.1, -4.724], [-3.075, 1.776, -4.724], [-4.615, 4.436, -4.722], [-9.227, 7.103, -2.836], [-9.227, 1.776, -2.836], [-1.538, 4.44, -2.836], [-6.152, 7.103, -2.836], [-6.152, 1.776, -2.836], [-7.69, 4.44, -2.836], [-3.076, 7.103, -2.836], [-3.076, 1.776, -2.836], [-4.614, 4.44, -2.836], [-6.152, 0.0, -2.205], [-7.69, 2.664, -2.205], [-9.227, 5.327, -2.205], [-3.076, 0.0, -2.205], [-4.614, 2.664, -2.205], [-6.152, 5.327, -2.205], [0.0, 0.0, -2.205], [-1.538, 2.664, -2.205], [-3.076, 5.327, -2.205], [-6.152, 0.0, -0.312], [-7.69, 2.664, -0.312], [-9.227, 5.327, -0.312], [-3.076, 0.0, -0.312], [-4.614, 2.664, -0.312], [-6.152, 5.327, -0.312], [0.0, 0.0, -0.312], [-1.538, 2.664, -0.312], [-3.076, 5.327, -0.312], [-9.227, 7.103, 0.312], [-9.227, 1.776, 0.312], [-1.538, 4.44, 0.312], [-6.152, 7.103, 0.312], [-6.152, 1.776, 0.312], [-7.69, 4.44, 0.312], [-3.076, 7.103, 0.312], [-3.076, 1.776, 0.312], [-4.614, 4.44, 0.312], [-9.227, 7.103, 2.199], [-9.227, 1.776, 2.199], [-1.538, 4.44, 2.199], [-6.152, 7.103, 2.199], [-6.152, 1.776, 2.199], [-7.69, 4.44, 2.199], [-3.076, 7.103, 2.199], [-3.076, 1.776, 2.199], [-4.614, 4.44, 2.199], [-1.538, 6.215, 2.83], [-1.538, 0.888, 2.83], [-3.076, 3.552, 2.83], [-7.69, 6.215, 2.83], [-7.69, 0.888, 2.83], [-9.227, 3.552, 2.83], [-4.614, 6.215, 2.83], [-4.614, 0.888, 2.83], [-6.152, 3.552, 2.83], [-1.537, 6.216, 4.731], [-1.537, 0.889, 4.731], [-3.075, 3.553, 4.73], [-7.689, 6.218, 4.729], [-7.689, 0.89, 4.732], [-9.227, 3.554, 4.73], [-4.614, 6.218, 4.729], [-4.613, 0.891, 4.73], [-6.152, 3.556, 4.73], [-9.228, 7.105, 5.348], [-9.229, 1.778, 5.35], [-1.538, 4.439, 5.349], [-6.151, 7.105, 5.346], [-6.151, 1.78, 5.347], [-7.69, 4.442, 5.348], [-3.075, 7.104, 5.347], [-3.075, 1.778, 5.349], [-4.613, 4.442, 5.347], [-6.15, 7.106, 7.242], [-7.689, 4.443, 7.245], [-4.612, 4.441, 7.245], [-3.074, 1.778, 7.247], [-1.538, 4.44, 7.248], [-3.075, 7.105, 7.246], [-6.149, 1.779, 7.247], [-9.23, 1.779, 7.25], [-9.228, 7.106, 7.25], [-6.148, 5.331, 7.867], [-7.689, 2.668, 7.862], [-7.684, 7.993, 7.863], [-9.229, 5.326, 7.864], [-4.614, 7.994, 7.866], [-1.54, 7.995, 7.867], [-3.076, 5.328, 7.869], [-4.608, 2.667, 7.87], [-1.541, 2.666, 7.879], [-6.146, 5.333, 9.77], [-4.616, 7.992, 9.768], [-7.692, 2.672, 9.767], [-9.234, 5.323, 9.77], [-7.684, 7.99, 9.771], [-3.08, 5.326, 9.773], [-4.607, 2.665, 9.778], [-0.009, 0.007, 9.78], [-1.548, 2.666, 9.796], [-9.228, 7.101, 10.385], [-6.15, 1.785, 10.396], [-3.095, 7.098, 10.415], [-7.667, 4.457, 10.425], [-9.239, 1.797, 10.434], [-6.133, 7.089, 10.447], [-4.626, 4.452, 10.451], [-1.553, 4.432, 10.447], [-3.067, 1.763, 10.459], [-7.687, 7.986, 12.528], [-9.213, 0.026, 12.528], [-9.23, 5.307, 12.537], [-7.708, 2.683, 12.563], [-4.582, 2.655, 12.578], [-3.072, 5.345, 12.687], [-3.07, 0.004, 12.82], [-6.193, 5.248, 13.37], [-1.476, 2.69, 13.5], [-3.8, 3.867, 14.861], [-8.471, 4.071, 14.828], [-6.604, 7.748, 14.936], [-0.967, 0.154, 14.974], [-9.233, 7.015, 15.288], [-6.121, 2.414, 15.325], [-4.456, 6.342, 15.735], [-3.111, 1.46, 16.081], [-1.521, 4.553, 16.393], [-8.853, 2.051, 16.634], [-7.162, 5.091, 17.023], [-5.821, 0.057, 17.54], [-4.316, 3.871, 17.55], [-2.679, 7.64, 17.71], [-9.417, 6.363, 18.306], [-1.715, 2.476, 18.453], [-5.062, 6.49, 18.629], [-6.511, 2.596, 18.375], [-4.061, 1.433, 19.464], [-2.436, 5.126, 19.387], [-8.287, 0.822, 19.464], [-8.695, 3.933, 19.501], [-6.816, 6.931, 20.846], [-5.211, 4.256, 20.621]]}, "structure_relaxed_in_r2scan": {"lattice_angstrom": [[-1.538, 7.991, 0.0], [-9.227, 0.0, 0.0], [3.051, -0.095, 36.065]], "species": ["Mg", "Mg", "Ga", "Mg", "Ga", "Ga", "Ga", "Ga", "Mg", "Mg", "Mg", "Mg", "Mg", "Mg", "Mg", "Mg", "C", "C", "C", "C", "C", "C", "C", "C", "C", "Si", "Si", "Si", "Si", "Si", "Si", "Si", "Si", "Si", "C", "C", "C", "C", "C", "C", "C", "C", "C", "Si", "Si", "Si", "Si", "Si", "Si", "Si", "Si", "Si", "C", "C", "C", "C", "C", "C", "C", "C", "C", "Si", "Si", "Si", "Si", "Si", "Si", "Si", "Si", "Si", "C", "C", "C", "C", "C", "C", "C", "C", "C", "Si", "Si", "Si", "Si", "Si", "Si", "Si", "Si", "Si", "C", "C", "C", "C", "C", "C", "C", "C", "C", "Si", "Si", "Si", "Si", "Si", "Si", "Si", "Si", "Si", "C", "C", "C", "C", "C", "C", "C", "C", "C", "Si", "Si", "Si", "Si", "Si", "Si", "Si", "Si", "Si", "C", "C", "C", "C", "C", "C", "C", "C", "C", "Si", "Si", "Si", "Si", "Si", "Si", "Si", "Si", "Si", "C", "C", "C", "C", "C", "C", "C", "C", "C", "Si", "Si", "Si", "Si", "Si", "Si", "Si", "Si", "Si", "C", "C", "C", "C", "C", "C", "C", "C", "C", "Si", "Si", "Si", "Si", "Si", "Si", "Si", "Si", "Si", "Mg", "Mg", "Mg", "Mg", "Mg", "Mg", "Mg", "Mg", "Mg", "Ga", "Ga", "Ga", "Ga", "Mg", "Mg", "Mg", "Mg", "Mg", "Mg", "Mg", "Mg", "Mg", "Mg", "Ga", "Ga", "Ga", "Ga", "Mg", "Mg", "Mg", "Mg", "Mg", "Mg"], "cartesian_positions_angstrom": [[-6.582, 7.691, -15.176], [-4.944, 2.814, -14.735], [-9.501, 1.996, -14.658], [-3.542, 6.399, -14.676], [-2.754, 1.206, -14.105], [-1.391, 4.616, -14.116], [-5.966, 5.239, -14.006], [-7.196, 1.082, -13.767], [-7.789, 6.352, -12.157], [-3.052, 3.545, -12.139], [-4.692, 0.906, -12.025], [-9.187, 3.519, -12.031], [-1.528, 6.266, -11.989], [-1.432, 0.845, -11.914], [-6.23, 3.498, -11.966], [-4.658, 6.218, -11.886], [-1.529, 2.658, -10.465], [-9.22, 5.349, -10.456], [-4.619, 2.658, -10.464], [-3.086, 5.321, -10.427], [-4.622, 7.975, -10.406], [-7.654, 7.97, -10.422], [-7.698, 2.722, -10.416], [-1.572, 7.969, -10.406], [-6.146, 5.329, -10.377], [-9.22, 7.136, -9.8], [-6.187, 1.758, -9.802], [-9.194, 1.768, -9.793], [-1.533, 4.438, -9.784], [-3.078, 1.771, -9.78], [-4.618, 4.425, -9.751], [-7.69, 4.472, -9.742], [-6.161, 7.095, -9.722], [-3.081, 7.092, -9.718], [-1.534, 4.438, -7.891], [-9.226, 7.108, -7.891], [-3.075, 1.778, -7.89], [-9.226, 1.776, -7.891], [-6.155, 1.777, -7.896], [-4.611, 4.429, -7.868], [-7.695, 4.453, -7.858], [-3.084, 7.093, -7.849], [-6.148, 7.102, -7.844], [-7.69, 0.888, -7.253], [-1.531, 6.215, -7.248], [-4.617, 0.892, -7.247], [-9.226, 3.55, -7.248], [-1.536, 0.888, -7.25], [-3.071, 3.549, -7.246], [-6.157, 3.549, -7.247], [-7.695, 6.223, -7.232], [-4.618, 6.206, -7.225], [-1.535, 6.213, -5.352], [-1.538, 0.889, -5.353], [-3.072, 3.551, -5.351], [-7.693, 6.218, -5.342], [-7.69, 0.888, -5.354], [-9.23, 3.55, -5.352], [-4.615, 6.211, -5.338], [-4.613, 0.892, -5.351], [-6.153, 3.55, -5.351], [-9.228, 7.105, -4.724], [-9.228, 1.776, -4.726], [-1.536, 4.439, -4.725], [-6.153, 7.105, -4.723], [-6.153, 1.776, -4.726], [-7.691, 4.439, -4.726], [-3.075, 7.102, -4.726], [-3.075, 1.776, -4.725], [-4.614, 4.436, -4.723], [-9.227, 7.103, -2.836], [-9.227, 1.776, -2.836], [-1.538, 4.44, -2.836], [-6.152, 7.103, -2.836], [-6.152, 1.776, -2.836], [-7.69, 4.44, -2.836], [-3.076, 7.103, -2.836], [-3.076, 1.776, -2.836], [-4.614, 4.44, -2.836], [-6.152, 0.0, -2.205], [-7.69, 2.664, -2.205], [-9.227, 5.327, -2.205], [-3.076, 0.0, -2.205], [-4.614, 2.664, -2.205], [-6.152, 5.327, -2.205], [0.0, 0.0, -2.205], [-1.538, 2.664, -2.205], [-3.076, 5.327, -2.205], [-6.152, 0.0, -0.312], [-7.69, 2.664, -0.312], [-9.227, 5.327, -0.312], [-3.076, 0.0, -0.312], [-4.614, 2.664, -0.312], [-6.152, 5.327, -0.312], [0.0, 0.0, -0.312], [-1.538, 2.664, -0.312], [-3.076, 5.327, -0.312], [-9.227, 7.103, 0.312], [-9.227, 1.776, 0.312], [-1.538, 4.44, 0.312], [-6.152, 7.103, 0.312], [-6.152, 1.776, 0.312], [-7.69, 4.44, 0.312], [-3.076, 7.103, 0.312], [-3.076, 1.776, 0.312], [-4.614, 4.44, 0.312], [-9.227, 7.103, 2.199], [-9.227, 1.776, 2.199], [-1.538, 4.44, 2.199], [-6.152, 7.103, 2.199], [-6.152, 1.776, 2.199], [-7.69, 4.44, 2.199], [-3.076, 7.103, 2.199], [-3.076, 1.776, 2.199], [-4.614, 4.44, 2.199], [-1.538, 6.215, 2.83], [-1.538, 0.888, 2.83], [-3.076, 3.552, 2.83], [-7.69, 6.215, 2.83], [-7.69, 0.888, 2.83], [-9.227, 3.552, 2.83], [-4.614, 6.215, 2.83], [-4.614, 0.888, 2.83], [-6.152, 3.552, 2.83], [-1.538, 6.215, 4.725], [-1.538, 0.888, 4.725], [-3.076, 3.552, 4.726], [-7.69, 6.216, 4.724], [-7.691, 0.889, 4.726], [-9.227, 3.553, 4.726], [-4.613, 6.215, 4.724], [-4.612, 0.888, 4.726], [-6.152, 3.553, 4.724], [-9.228, 7.104, 5.344], [-9.23, 1.778, 5.348], [-1.539, 4.438, 5.35], [-6.151, 7.103, 5.346], [-6.15, 1.777, 5.345], [-7.688, 4.442, 5.347], [-3.076, 7.103, 5.346], [-3.075, 1.778, 5.351], [-4.615, 4.44, 5.349], [-6.15, 7.102, 7.236], [-7.688, 4.443, 7.239], [-4.616, 4.441, 7.24], [-3.073, 1.778, 7.245], [-1.54, 4.436, 7.244], [-3.077, 7.104, 7.234], [-6.15, 1.778, 7.236], [-9.232, 1.779, 7.244], [-9.229, 7.104, 7.236], [-6.149, 5.33, 7.88], [-7.69, 2.668, 7.857], [-7.686, 7.991, 7.853], [-9.23, 5.325, 7.86], [-4.615, 7.992, 7.866], [-1.542, 7.992, 7.858], [-3.079, 5.329, 7.866], [-4.611, 2.667, 7.868], [-1.542, 2.665, 7.89], [-6.145, 5.33, 9.782], [-4.616, 7.989, 9.757], [-7.69, 2.672, 9.753], [-9.234, 5.322, 9.762], [-7.683, 7.989, 9.756], [-3.081, 5.329, 9.76], [-4.607, 2.665, 9.769], [-0.007, 0.004, 9.766], [-1.548, 2.665, 9.815], [-9.228, 7.1, 10.353], [-6.152, 1.784, 10.369], [-3.097, 7.096, 10.406], [-7.675, 4.452, 10.426], [-9.223, 1.789, 10.416], [-6.131, 7.094, 10.443], [-4.616, 4.447, 10.452], [-1.557, 4.446, 10.437], [-3.081, 1.752, 10.457], [-7.669, 7.972, 12.529], [-9.253, 0.036, 12.534], [-9.245, 5.289, 12.583], [-7.725, 2.699, 12.604], [-4.557, 2.666, 12.633], [-3.098, 5.358, 12.754], [-3.091, 0.018, 12.903], [-6.233, 5.253, 13.562], [-1.464, 2.688, 13.788], [-3.794, 3.881, 14.907], [-8.473, 4.064, 14.864], [-6.623, 7.866, 14.926], [-1.028, 0.106, 14.946], [-9.254, 7.053, 15.359], [-6.109, 2.447, 15.399], [-4.514, 6.35, 15.75], [-3.116, 1.439, 16.194], [-1.486, 4.54, 16.474], [-8.861, 1.998, 16.628], [-7.193, 5.071, 17.083], [-5.797, 0.06, 17.542], [-4.32, 3.908, 17.571], [-2.621, 7.546, 17.651], [-9.378, 6.344, 18.324], [-1.658, 2.387, 18.538], [-5.036, 6.495, 18.603], [-6.509, 2.587, 18.408], [-4.07, 1.452, 19.464], [-2.395, 5.085, 19.395], [-8.312, 0.794, 19.426], [-8.662, 3.907, 19.555], [-6.841, 6.92, 20.717], [-5.166, 4.336, 20.654]]}}], "run_times": ["structure search with the learned potential PET-MAD (211 atoms): 900 s on 16 vCPUs (AMD EPYC).", "r²SCAN relaxation in our DFT code (211 atoms): 389 s on 16 vCPUs (Intel Xeon).", "r²SCAN single point in our DFT code (211 atoms): 1,067 s on 16 vCPUs (Intel Xeon)."]}